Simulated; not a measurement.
{"material": "amorphous Sn₀.₉Ti₀.₁O₂ on Si", "family": "amorphous insulators on silicon, germanium and other cubic channels", "design": {"channel": "Si", "host": "Sn", "guest": "Ti", "share": 0.1, "nitrogen": 0}, "what": "one periodic stack of amorphous Sn₀.₉Ti₀.₁O₂ and Si(001), with two interfaces", "formula": "Sn36Ti4O96Si88", "method": "A stack is periodic, with two abrupt interfaces on Si(001), and has no native oxide, interlayer, hydrogen or fixed charge. The insulator has just enough extra anions to take the electrons of the faces' cut bonds. The insulator was melted and quenched between the faces by the learned potential PET-MAD, with every mass set to 25 u, under restraints that keep the channel whole, its back bonds free of anions, the anions apart and the film unpolarised. Then r²SCAN relaxed it for up to about eight steps at one k-point, with the channel's inner planes held, and lined up the two sides by the potentials at their atoms. The insulator's edges are medians over 6 cells of the glass alone, which PET-MAD quenched and r²SCAN relaxed. They are from PBE0 with 1/ε∞ of exact exchange, in one snapshot of PET-MAD's zero-point and 300 K vibrations. The channel's edges are HSE06's at r²SCAN's lattice, with the valence edge raised as spin–orbit coupling raises r²SCAN's. The code is our DFT code, but for the channel's lattice and spin–orbit shift and the glass's ε∞, which are VASP's.", "check_against_measurements": {"summary": "This method failed its check, against internal photoemission from one group on 12 channels and photoemission from seven groups on silicon. Between channels, a change in the insulator's conduction edge over the channel's valence edge was 0.68 eV off (root mean square), where 0.5 was allowed and predicting no change gives 0.70. A change of insulator was 0.69 eV off for electrons, against 0.64, and 0.87 for holes, against 0.92. Without silica, both were about twice as far off as predicting no change. Against internal photoemission, the conduction edges of insulators other than silica lay 0.5 eV too low on silicon, on average, and 0.5 eV too high on germanium. Barriers for holes were 0.7 eV too high on average, and Al₂O₃'s and HfO₂'s on silicon 0.9 to 2.3 eV too high. Nine of the alloy channels weren't compared, SiGe among them. The channel's gap, which the barrier for electrons subtracts, is unchecked, as are the density, the permittivity and the bonds.", "properties": {}}, "caveats": ["The potential feels no long-range field, and it sets where the ions near the interface end up, and so the interface's dipole. Melting eight pairs again in r²SCAN moved their mean barriers by up to 0.7 eV, and the standard errors leave that out.", "A stack has a gap if r²SCAN gives it over 0.3 eV at its one k-point. The others are averaged in, and the mean is unsound if they are the majority.", "By our own rule, a cell is partly crystallised if its cations' strongest Bragg peak is over half a perfect crystal's. Glassy ones have 0.15 to 0.4 of it, and some lie between.", "The hybrid's gaps of these glasses can miss those of real films by about 2 eV either way. Silica's is 9.9 eV against a measured 8.9 (Afanas'ev and Stesmans, 2000)."], "this_stack": {"electron_barrier_ev": null, "hole_barrier_ev": null, "r2scan_gap_at_one_k_point_ev": 0.182}, "mean_of_all_stacks": {"electron_barrier_ev": null, "hole_barrier_ev": null, "percent_with_a_gap": 30.0}, "partly_crystallised": false, "strongest_bragg_peak_of_the_cations": 0.277, "mean_atom_of_the_channel_faces": {"bonds_to_insulator_anions": 2.0, "bonds_to_insulator_cations": 0.0, "bonds_along_the_face": 0.0, "share_with_under_four_bonds": 0.0}, "largest_force_left_ev_angstrom": 0.242, "quench_ps": 14.4, "structure_from_learned_potential": {"lattice_angstrom": [[10.88, 0.0, 0.0], [0.0, 10.88, 0.0], [0.0, 0.0, 31.528]], "sites_fractional": [["Si", 0.9912, 0.9816, 0.4247], ["Si", 0.2813, 0.2776, 0.4382], ["Si", 0.0211, 0.5151, 0.4391], ["Si", 0.2303, 0.7239, 0.4333], ["Si", 0.5188, 0.0255, 0.4346], ["Si", 0.732, 0.2255, 0.4318], ["Si", 0.489, 0.4834, 0.4296], ["Si", 0.7919, 0.7742, 0.4414], ["Si", 0.1274, 0.3737, 0.3931], ["Si", 0.3763, 0.1297, 0.3905], ["Si", 0.1287, 0.8638, 0.386], ["Si", 0.374, 0.6223, 0.3883], ["Si", 0.6268, 0.3697, 0.3877], ["Si", 0.8719, 0.1217, 0.3863], ["Si", 0.63, 0.8715, 0.3957], ["Si", 0.8795, 0.6235, 0.3935], ["Si", 0.0022, 0.2516, 0.347], ["Si", 0.2521, 0.001, 0.3466], ["Si", 0.9968, 0.7443, 0.345], ["Si", 0.2472, 0.4976, 0.346], ["Si", 0.4991, 0.249, 0.3447], ["Si", 0.7453, 0.9942, 0.3459], ["Si", 0.5033, 0.7515, 0.3482], ["Si", 0.7522, 0.502, 0.3476], ["Si", 0.125, 0.125, 0.3019], ["Si", 0.375, 0.375, 0.3019], ["Si", 0.125, 0.625, 0.3019], ["Si", 0.375, 0.875, 0.3019], ["Si", 0.625, 0.125, 0.3019], ["Si", 0.875, 0.375, 0.3019], ["Si", 0.625, 0.625, 0.3019], ["Si", 0.875, 0.875, 0.3019], ["Si", 0.0, 0.0, 0.2588], ["Si", 0.25, 0.25, 0.2588], ["Si", 0.0, 0.5, 0.2588], ["Si", 0.25, 0.75, 0.2588], ["Si", 0.5, 0.0, 0.2588], ["Si", 0.75, 0.25, 0.2588], ["Si", 0.5, 0.5, 0.2588], ["Si", 0.75, 0.75, 0.2588], ["Si", 0.125, 0.375, 0.2157], ["Si", 0.375, 0.125, 0.2157], ["Si", 0.125, 0.875, 0.2157], ["Si", 0.375, 0.625, 0.2157], ["Si", 0.625, 0.375, 0.2157], ["Si", 0.875, 0.125, 0.2157], ["Si", 0.625, 0.875, 0.2157], ["Si", 0.875, 0.625, 0.2157], ["Si", 0.0, 0.25, 0.1725], ["Si", 0.25, 0.0, 0.1725], ["Si", 0.0, 0.75, 0.1725], ["Si", 0.25, 0.5, 0.1725], ["Si", 0.5, 0.25, 0.1725], ["Si", 0.75, 0.0, 0.1725], ["Si", 0.5, 0.75, 0.1725], ["Si", 0.75, 0.5, 0.1725], ["Si", 0.125, 0.125, 0.1294], ["Si", 0.375, 0.375, 0.1294], ["Si", 0.125, 0.625, 0.1294], ["Si", 0.375, 0.875, 0.1294], ["Si", 0.625, 0.125, 0.1294], ["Si", 0.875, 0.375, 0.1294], ["Si", 0.625, 0.625, 0.1294], ["Si", 0.875, 0.875, 0.1294], ["Si", 0.9974, 0.0012, 0.0835], ["Si", 0.2512, 0.251, 0.0876], ["Si", 0.9978, 0.4995, 0.0884], ["Si", 0.2491, 0.7548, 0.085], ["Si", 0.4973, 0.0001, 0.0848], ["Si", 0.7545, 0.2495, 0.0848], ["Si", 0.5019, 0.4977, 0.0858], ["Si", 0.7436, 0.7591, 0.0864], ["Si", 0.1244, 0.3755, 0.0468], ["Si", 0.3728, 0.1303, 0.043], ["Si", 0.1279, 0.8819, 0.039], ["Si", 0.3731, 0.6226, 0.044], ["Si", 0.6365, 0.3808, 0.0418], ["Si", 0.8734, 0.1259, 0.0376], ["Si", 0.6186, 0.8767, 0.0389], ["Si", 0.8772, 0.6336, 0.049], ["Si", 0.0313, 0.236, 0.0], ["Si", 0.2379, 0.0273, 0.9945], ["Si", 0.0095, 0.734, 0.002], ["Si", 0.2171, 0.5247, 0.0035], ["Si", 0.5128, 0.2469, 0.0025], ["Si", 0.7142, 0.0286, 0.9947], ["Si", 0.5164, 0.7182, 0.9988], ["Si", 0.7479, 0.5337, 0.0017], ["O", 0.9308, 0.7742, 0.9611], ["O", 0.9693, 0.491, 0.7562], ["O", 0.7598, 0.9157, 0.5596], ["O", 0.2362, 0.2333, 0.4841], ["Sn", 0.9136, 0.2038, 0.7294], ["O", 0.3135, 0.7704, 0.5666], ["Ti", 0.6363, 0.23, 0.5986], ["O", 0.0338, 0.5962, 0.9002], ["O", 0.4513, 0.7348, 0.9532], ["O", 0.116, 0.6309, 0.9926], ["Sn", 0.961, 0.3957, 0.8132], ["O", 0.6789, 0.5668, 0.6681], ["O", 0.8886, 0.7961, 0.8632], ["O", 0.6276, 0.1251, 0.4463], ["Sn", 0.3858, 0.4289, 0.92], ["Ti", 0.3765, 0.9715, 0.8968], ["Sn", 0.8698, 0.067, 0.5817], ["O", 0.7699, 0.2126, 0.5584], ["Sn", 0.3749, 0.8788, 0.5199], ["O", 0.0008, 0.1707, 0.6156], ["O", 0.4837, 0.102, 0.8989], ["O", 0.603, 0.1321, 0.9883], ["Sn", 0.9749, 0.7468, 0.6492], ["O", 0.5798, 0.791, 0.727], ["O", 0.3558, 0.7188, 0.6747], ["Sn", 0.077, 0.3399, 0.5973], ["O", 0.3932, 0.9959, 0.7168], ["Sn", 0.1679, 0.6561, 0.8636], ["O", 0.518, 0.3761, 0.8061], ["O", 0.9663, 0.4713, 0.4838], ["O", 0.503, 0.5632, 0.7367], ["O", 0.4959, 0.156, 0.6372], ["Sn", 0.2, 0.1843, 0.7557], ["O", 0.7259, 0.0766, 0.6246], ["O", 0.6075, 0.2718, 0.8613], ["O", 0.1038, 0.654, 0.7036], ["O", 0.5721, 0.5578, 0.4635], ["O", 0.1927, 0.4784, 0.5676], ["O", 0.5816, 0.6075, 0.8349], ["O", 0.9607, 0.9278, 0.6194], ["O", 0.801, 0.2802, 0.4721], ["Sn", 0.4848, 0.1548, 0.6986], ["Sn", 0.5073, 0.6836, 0.8944], ["O", 0.4293, 0.5164, 0.5389], ["O", 0.7498, 0.2749, 0.9368], ["Sn", 0.8855, 0.3791, 0.9179], ["O", 0.2527, 0.2593, 0.591], ["O", 0.2583, 0.0292, 0.5417], ["O", 0.6289, 0.0391, 0.7158], ["O", 0.4043, 0.8369, 0.7878], ["Sn", 0.6045, 0.8386, 0.5814], ["O", 0.4489, 0.9885, 0.4771], ["Sn", 0.8644, 0.3624, 0.5231], ["O", 0.7354, 0.9995, 0.9448], ["O", 0.7268, 0.05, 0.8582], ["O", 0.6751, 0.3728, 0.617], ["O", 0.1163, 0.5094, 0.8212], ["Sn", 0.5859, 0.5944, 0.5247], ["Ti", 0.4207, 0.2103, 0.8424], ["O", 0.4948, 0.862, 0.878], ["O", 0.8203, 0.3388, 0.7044], ["O", 0.9738, 0.996, 0.5344], ["O", 0.9077, 0.5661, 0.657], ["O", 0.5508, 0.4996, 0.9051], ["Sn", 0.6651, 0.1416, 0.9076], ["Sn", 0.2197, 0.5503, 0.6669], ["Sn", 0.5355, 0.9439, 0.7643], ["Sn", 0.5366, 0.6728, 0.6786], ["O", 0.833, 0.7998, 0.6848], ["O", 0.3197, 0.0544, 0.847], ["O", 0.8957, 0.8849, 0.4484], ["Sn", 0.369, 0.4081, 0.5826], ["O", 0.388, 0.3825, 0.4472], ["O", 0.4754, 0.97, 0.5706], ["O", 0.2876, 0.782, 0.4755], ["O", 0.7807, 0.732, 0.4917], ["O", 0.3014, 0.9833, 0.9504], ["Sn", 0.1744, 0.6603, 0.5613], ["O", 0.0237, 0.2564, 0.5378], ["O", 0.2373, 0.8361, 0.8715], ["O", 0.0369, 0.2589, 0.7771], ["O", 0.6565, 0.843, 0.8021], ["O", 0.121, 0.404, 0.6536], ["O", 0.3153, 0.2694, 0.7951], ["Sn", 0.8252, 0.5178, 0.7113], ["Sn", 0.0567, 0.0442, 0.6586], ["Sn", 0.6086, 0.6723, 0.7762], ["O", 0.568, 0.2929, 0.7305], ["O", 0.6873, 0.7398, 0.9051], ["O", 0.7327, 0.49, 0.5401], ["Sn", 0.3631, 0.1085, 0.5904], ["O", 0.8792, 0.7016, 0.5906], ["Ti", 0.649, 0.4496, 0.8529], ["O", 0.6261, 0.6515, 0.5877], ["O", 0.8898, 0.0551, 0.6922], ["O", 0.2543, 0.4646, 0.959], ["O", 0.4843, 0.2567, 0.5683], ["Sn", 0.292, 0.8883, 0.6783], ["O", 0.0029, 0.3224, 0.9605], ["O", 0.1119, 0.8838, 0.6852], ["O", 0.9714, 0.3146, 0.868], ["O", 0.2546, 0.0257, 0.637], ["O", 0.0895, 0.172, 0.704], ["O", 0.7937, 0.5068, 0.8782], ["O", 0.766, 0.3893, 0.8083], ["O", 0.9213, 0.4301, 0.5814], ["O", 0.1309, 0.1304, 0.9856], ["Sn", 0.2502, 0.9023, 0.8116], ["O", 0.3812, 0.4964, 0.6396], ["Sn", 0.4156, 0.3978, 0.7521], ["O", 0.3425, 0.308, 0.8773], ["Sn", 0.8694, 0.6758, 0.9107], ["O", 0.1342, 0.6778, 0.6237], ["O", 0.2612, 0.4924, 0.7333], ["O", 0.4592, 0.3095, 0.9607], ["Sn", 0.7249, 0.8734, 0.8609], ["O", 0.0816, 0.0536, 0.4562], ["O", 0.3339, 0.2543, 0.7141], ["O", 0.831, 0.5243, 0.9575], ["O", 0.5399, 0.7776, 0.5241], ["O", 0.1703, 0.011, 0.7708], ["Sn", 0.8977, 0.8073, 0.5363], ["Sn", 0.1183, 0.116, 0.5124], ["O", 0.058, 0.7372, 0.523], ["Sn", 0.7772, 0.5395, 0.6066], ["O", 0.1315, 0.6164, 0.4468], ["Sn", 0.6574, 0.2444, 0.7879], ["O", 0.6331, 0.6253, 0.9911], ["O", 0.5935, 0.8432, 0.6457], ["O", 0.5253, 0.1099, 0.7946], ["O", 0.7682, 0.6136, 0.7595], ["Sn", 0.7412, 0.9521, 0.6738], ["O", 0.8015, 0.1473, 0.7745], ["Sn", 0.1247, 0.5904, 0.7622], ["O", 0.3355, 0.5926, 0.8843], ["O", 0.1601, 0.7339, 0.8018]]}, "structure_after_r2scan": {"lattice_angstrom": [[10.88, 0.0, 0.0], [0.0, 10.88, 0.0], [0.0, 0.0, 31.528]], "sites_fractional": [["Si", 0.9906, 0.9821, 0.4247], ["Si", 0.2837, 0.2793, 0.4375], ["Si", 0.0228, 0.5169, 0.4389], ["Si", 0.2309, 0.7271, 0.4334], ["Si", 0.5199, 0.0273, 0.4347], ["Si", 0.7341, 0.2265, 0.4316], ["Si", 0.4911, 0.4857, 0.4289], ["Si", 0.7911, 0.7746, 0.4417], ["Si", 0.1279, 0.374, 0.3925], ["Si", 0.3764, 0.1298, 0.3899], ["Si", 0.1295, 0.8654, 0.3858], ["Si", 0.3742, 0.625, 0.3881], ["Si", 0.629, 0.3708, 0.3873], ["Si", 0.8727, 0.1228, 0.3859], ["Si", 0.63, 0.8712, 0.3956], ["Si", 0.8786, 0.6238, 0.3933], ["Si", 0.0026, 0.252, 0.3468], ["Si", 0.2523, 0.0015, 0.3464], ["Si", 0.9973, 0.7449, 0.3457], ["Si", 0.2478, 0.4984, 0.3465], ["Si", 0.5, 0.2497, 0.3452], ["Si", 0.7457, 0.9944, 0.3464], ["Si", 0.5035, 0.7521, 0.3479], ["Si", 0.7529, 0.5024, 0.3472], ["Si", 0.125, 0.125, 0.3019], ["Si", 0.375, 0.375, 0.3019], ["Si", 0.125, 0.625, 0.3019], ["Si", 0.375, 0.875, 0.3019], ["Si", 0.625, 0.125, 0.3019], ["Si", 0.875, 0.375, 0.3019], ["Si", 0.625, 0.625, 0.3019], ["Si", 0.875, 0.875, 0.3019], ["Si", 0.0, 0.0, 0.2588], ["Si", 0.25, 0.25, 0.2588], ["Si", 0.0, 0.5, 0.2588], ["Si", 0.25, 0.75, 0.2588], ["Si", 0.5, 0.0, 0.2588], ["Si", 0.75, 0.25, 0.2588], ["Si", 0.5, 0.5, 0.2588], ["Si", 0.75, 0.75, 0.2588], ["Si", 0.125, 0.375, 0.2157], ["Si", 0.375, 0.125, 0.2157], ["Si", 0.125, 0.875, 0.2157], ["Si", 0.375, 0.625, 0.2157], ["Si", 0.625, 0.375, 0.2157], ["Si", 0.875, 0.125, 0.2157], ["Si", 0.625, 0.875, 0.2157], ["Si", 0.875, 0.625, 0.2157], ["Si", 0.0, 0.25, 0.1725], ["Si", 0.25, 0.0, 0.1725], ["Si", 0.0, 0.75, 0.1725], ["Si", 0.25, 0.5, 0.1725], ["Si", 0.5, 0.25, 0.1725], ["Si", 0.75, 0.0, 0.1725], ["Si", 0.5, 0.75, 0.1725], ["Si", 0.75, 0.5, 0.1725], ["Si", 0.125, 0.125, 0.1294], ["Si", 0.375, 0.375, 0.1294], ["Si", 0.125, 0.625, 0.1294], ["Si", 0.375, 0.875, 0.1294], ["Si", 0.625, 0.125, 0.1294], ["Si", 0.875, 0.375, 0.1294], ["Si", 0.625, 0.625, 0.1294], ["Si", 0.875, 0.875, 0.1294], ["Si", 0.9991, 0.9975, 0.0848], ["Si", 0.2501, 0.2519, 0.0865], ["Si", 0.9974, 0.4989, 0.0877], ["Si", 0.2486, 0.7536, 0.0848], ["Si", 0.4972, 0.0001, 0.0845], ["Si", 0.7533, 0.2494, 0.0856], ["Si", 0.5009, 0.4983, 0.0858], ["Si", 0.7441, 0.7583, 0.0857], ["Si", 0.1197, 0.3731, 0.0445], ["Si", 0.3721, 0.1285, 0.0418], ["Si", 0.1248, 0.8785, 0.0388], ["Si", 0.3701, 0.62, 0.0432], ["Si", 0.6346, 0.3792, 0.0422], ["Si", 0.873, 0.1209, 0.0409], ["Si", 0.617, 0.876, 0.0375], ["Si", 0.8758, 0.6317, 0.0475], ["Si", 0.0209, 0.2275, 0.0008], ["Si", 0.2311, 0.0256, 0.9958], ["Si", 0.0083, 0.731, 0.0006], ["Si", 0.215, 0.5222, 0.0023], ["Si", 0.5136, 0.2458, 0.0023], ["Si", 0.7203, 0.0289, 0.996], ["Si", 0.5129, 0.7162, 0.9987], ["Si", 0.743, 0.5315, 0.0015], ["O", 0.9296, 0.7715, 0.9595], ["O", 0.9625, 0.4933, 0.7605], ["O", 0.7595, 0.917, 0.5583], ["O", 0.2378, 0.2333, 0.4828], ["Sn", 0.9138, 0.195, 0.7317], ["O", 0.3102, 0.7748, 0.5667], ["Ti", 0.6401, 0.2306, 0.5999], ["O", 0.0292, 0.6021, 0.8997], ["O", 0.4475, 0.7344, 0.9525], ["O", 0.1158, 0.6292, 0.9903], ["Sn", 0.9581, 0.3917, 0.8156], ["O", 0.6852, 0.5645, 0.6654], ["O", 0.8717, 0.8031, 0.8601], ["O", 0.6282, 0.1274, 0.4451], ["Sn", 0.3809, 0.4188, 0.9187], ["Ti", 0.369, 0.9504, 0.8998], ["Sn", 0.8711, 0.0686, 0.5817], ["O", 0.7738, 0.2143, 0.5581], ["Sn", 0.3747, 0.883, 0.5204], ["O", 0.005, 0.1734, 0.6143], ["O", 0.4766, 0.0877, 0.9009], ["O", 0.6148, 0.1408, 0.9838], ["Sn", 0.982, 0.7427, 0.6536], ["O", 0.5624, 0.7611, 0.7265], ["O", 0.3489, 0.7042, 0.6744], ["Sn", 0.0837, 0.3415, 0.5962], ["O", 0.3878, 0.9913, 0.7167], ["Sn", 0.1696, 0.6448, 0.8645], ["O", 0.5236, 0.4629, 0.8037], ["O", 0.9687, 0.4712, 0.4831], ["O", 0.4996, 0.5367, 0.7272], ["O", 0.498, 0.1613, 0.6404], ["Sn", 0.2022, 0.1843, 0.7564], ["O", 0.7253, 0.0767, 0.6238], ["O", 0.558, 0.265, 0.8466], ["O", 0.1038, 0.6486, 0.7054], ["O", 0.5762, 0.5621, 0.4615], ["O", 0.1988, 0.4823, 0.5655], ["O", 0.6104, 0.6303, 0.8416], ["O", 0.9533, 0.9308, 0.6194], ["O", 0.8041, 0.28, 0.4716], ["Sn", 0.4904, 0.1465, 0.7026], ["Sn", 0.5131, 0.6741, 0.8964], ["O", 0.4424, 0.5132, 0.536], ["O", 0.7151, 0.2969, 0.908], ["Sn", 0.8757, 0.3824, 0.9156], ["O", 0.258, 0.2641, 0.5871], ["O", 0.2612, 0.0326, 0.5411], ["O", 0.6273, 0.0192, 0.7157], ["O", 0.3878, 0.815, 0.7868], ["Sn", 0.6048, 0.8406, 0.5814], ["O", 0.4501, 0.991, 0.477], ["Sn", 0.8678, 0.3622, 0.5232], ["O", 0.7514, 0.0063, 0.9456], ["O", 0.7043, 0.049, 0.8562], ["O", 0.6857, 0.3731, 0.6162], ["O", 0.1229, 0.5007, 0.8227], ["Sn", 0.5961, 0.5994, 0.5229], ["Ti", 0.4002, 0.187, 0.8466], ["O", 0.4966, 0.8527, 0.8766], ["O", 0.8231, 0.3305, 0.7061], ["O", 0.9762, 0.9979, 0.5344], ["O", 0.9124, 0.5611, 0.6589], ["O", 0.5472, 0.4866, 0.9027], ["Sn", 0.6533, 0.1288, 0.9112], ["Sn", 0.2275, 0.5471, 0.6692], ["Sn", 0.5206, 0.9168, 0.7603], ["Sn", 0.528, 0.6503, 0.6748], ["O", 0.8375, 0.7972, 0.6868], ["O", 0.3064, 0.036, 0.8522], ["O", 0.8941, 0.8853, 0.4474], ["Sn", 0.3759, 0.4118, 0.5804], ["O", 0.39, 0.3845, 0.4457], ["O", 0.4754, 0.9726, 0.571], ["O", 0.2873, 0.7872, 0.4751], ["O", 0.779, 0.7317, 0.4918], ["O", 0.295, 0.9728, 0.9524], ["Sn", 0.172, 0.6631, 0.5626], ["O", 0.0285, 0.2598, 0.5363], ["O", 0.2391, 0.8222, 0.8732], ["O", 0.0379, 0.2583, 0.7784], ["O", 0.648, 0.8298, 0.7969], ["O", 0.1325, 0.4012, 0.6526], ["O", 0.326, 0.2642, 0.7973], ["Sn", 0.8202, 0.5104, 0.7117], ["Sn", 0.0573, 0.0452, 0.6576], ["Sn", 0.5859, 0.6409, 0.7771], ["O", 0.5693, 0.266, 0.7447], ["O", 0.6858, 0.7478, 0.9105], ["O", 0.7391, 0.4903, 0.5387], ["Sn", 0.3665, 0.1128, 0.5919], ["O", 0.8868, 0.7014, 0.5921], ["Ti", 0.6453, 0.4407, 0.8502], ["O", 0.6366, 0.6538, 0.5849], ["O", 0.8891, 0.0569, 0.6902], ["O", 0.2504, 0.4592, 0.9577], ["O", 0.4907, 0.256, 0.5692], ["Sn", 0.2959, 0.8836, 0.6722], ["O", 0.9537, 0.293, 0.9619], ["O", 0.112, 0.8803, 0.6813], ["O", 0.9841, 0.3201, 0.8712], ["O", 0.25, 0.0345, 0.6356], ["O", 0.09, 0.1662, 0.7058], ["O", 0.8019, 0.5133, 0.8738], ["O", 0.7637, 0.3463, 0.8159], ["O", 0.9283, 0.433, 0.5809], ["O", 0.1252, 0.1284, 0.9842], ["Sn", 0.2422, 0.8912, 0.8125], ["O", 0.3909, 0.4973, 0.6372], ["Sn", 0.4224, 0.3877, 0.7552], ["O", 0.3246, 0.2879, 0.8814], ["Sn", 0.8639, 0.6822, 0.9078], ["O", 0.135, 0.6724, 0.6246], ["O", 0.2596, 0.4819, 0.7368], ["O", 0.4611, 0.3064, 0.9598], ["Sn", 0.7005, 0.8613, 0.8562], ["O", 0.0797, 0.0554, 0.456], ["O", 0.3391, 0.2517, 0.7157], ["O", 0.8211, 0.5182, 0.9566], ["O", 0.5373, 0.78, 0.524], ["O", 0.1706, 0.0141, 0.775], ["Sn", 0.8989, 0.8083, 0.5382], ["Sn", 0.1203, 0.1165, 0.5123], ["O", 0.0567, 0.7371, 0.5227], ["Sn", 0.785, 0.5412, 0.6066], ["O", 0.1317, 0.6194, 0.4455], ["Sn", 0.6643, 0.1826, 0.7994], ["O", 0.6264, 0.6199, 0.9897], ["O", 0.5992, 0.8388, 0.6449], ["O", 0.5118, 0.0723, 0.796], ["O", 0.748, 0.5822, 0.762], ["Sn", 0.7449, 0.9473, 0.6726], ["O", 0.8122, 0.1148, 0.775], ["Sn", 0.1241, 0.5833, 0.7639], ["O", 0.3374, 0.5828, 0.8838], ["O", 0.1447, 0.7295, 0.8041]]}, "definitions": "The barrier for holes is the channel's valence edge less the insulator's, and that for electrons is the insulator's conduction edge less the channel's. By our own rule, the glass's valence edge passes over one filled level for every 20 anions, which in oxides usually puts it 0.2 to 0.7 eV under the highest, and with nitrogen can put it further. Its conduction edge passes over up to as many empty levels that are spread over fewer than ten atoms.", "notes_on_the_results": {"why_null": "Most of this design's stacks have no gap, so charge can cross their interfaces and pin the line-up. The mean barriers are left null, as are those of each stack with no gap."}, "run_times": ["r²SCAN and HSE06 on the channel's crystal in our DFT code (8 atoms): 26 s on 16 vCPUs (Intel Xeon).", "melt, quench and vibrations of the glass with PET-MAD, 6 runs (111 atoms): 895 to 1,900 s each on 4 vCPUs (AMD EPYC, Intel Xeon).", "r²SCAN relaxation of the glass in our DFT code, 6 runs (111 atoms): 127 to 674 s each on 16 vCPUs (AMD EPYC, Intel Xeon).", "levels of the glass in our DFT code, once with HSE06 and twice with dielectric-dependent PBE0, 6 runs (111 atoms): 401 to 671 s each on 16 vCPUs (AMD EPYC, Intel Xeon).", "melt and quench of the insulator on the channel with PET-MAD, 10 runs (224 atoms): 416 to 1,428 s each on 16 vCPUs (AMD EPYC, Intel Xeon).", "r²SCAN relaxation of the stack in our DFT code, 10 runs (224 atoms): 136 to 316 s each on 16 vCPUs (AMD EPYC, Intel Xeon)."]}